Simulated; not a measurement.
{"formula": "Ag5I4Cl", "space_group": "R3m", "property": "Bader charges", "method": {"name": "r²SCAN+rVV10, with Bader's analysis of the density", "program": "our DFT code", "known_error": "In our tests on over 100 crystals, our DFT code's and VASP's mean charges of an element differed by 0.01 e in the median, and by about 0.3 e at most, in perchlorates, where our DFT code's match a calculation with all the electrons."}, "notes": ["Sites are numbered by element in the order of the structure's list, and are given only where an element's atoms differ by 0.05 e or more.", "A Bader charge is not an oxidation state: in a salt it's usually smaller, and in an alloy it also counts how the atoms share the space.", "Our own script averages the atoms' charges, and gives any maximum of the density on a bond between two like atoms of a non-metal or metalloid to those atoms.", "The values leave out spin–orbit coupling.", "The remaining notes are on the crystal's structure and ground state.", "r²SCAN+rVV10 puts Cu's and Ag's filled d levels too high, so such a compound's gap is typically 1 to 2 eV too narrow, and can close.", "With spin–orbit coupling a gap in r²SCAN+rVV10 is usually too narrow, so it needn't be nearer the real one than the gap without."], "structure": {"cell": {"a": 4.538, "c": 55.105}, "sites": [["Ag", "3a", 0, 0, 0], ["Ag", "3a", 0, 0, 0.1942], ["Ag", "3a", 0, 0, 0.402], ["Ag", "3a", 0, 0, 0.5971], ["Ag", "3a", 0, 0, 0.7907], ["I", "3a", 0, 0, 0.051], ["I", "3a", 0, 0, 0.2451], ["I", "3a", 0, 0, 0.6481], ["I", "3a", 0, 0, 0.8422], ["Cl", "3a", 0, 0, 0.4487]], "relaxed_in": "r²SCAN+rVV10", "starting_structure": "a calculated one from the Alexandria database"}, "values": {"mean_charges_e": {"Ag": 0.38, "I": -0.33, "Cl": -0.6}, "charges_of_unlike_sites_e": {"Ag1": 0.33, "Ag2": 0.33, "Ag3": 0.38, "Ag4": 0.33, "Ag5": 0.54}, "mean_basin_volumes_Å3": {"Ag": 25.1, "I": 42.9, "Cl": 29.8}}, "ground_state": {"method": "r²SCAN+rVV10", "program": "our DFT code", "energy_above_hull_meV_per_atom": 45, "magnetic_order": "none"}, "run_times": {"this_property": ["Our DFT code, r²SCAN+rVV10 single point with Bader charges (10 atoms, 128 k-points): 66 s on 4 vCPUs (Intel Xeon)."]}}